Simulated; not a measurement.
{"formula": "Rb2Sr2TeO6", "space_group": "C2/m", "property": "Bader charges", "method": {"name": "r²SCAN, with Bader's analysis of the density", "program": "our DFT code", "known_error": "In our tests on over 100 crystals, our DFT code's and VASP's mean charges of an element differed by 0.01 e in the median, and by about 0.3 e at most, in perchlorates, where our DFT code's match a calculation with all the electrons."}, "notes": ["A Bader charge is not an oxidation state: in a salt it's usually smaller, and in an alloy it also counts how the atoms share the space.", "Our own script averages the atoms' charges, and gives any maximum of the density on a bond between two like atoms of a non-metal or metalloid to those atoms.", "The values leave out spin–orbit coupling.", "The remaining notes are on the crystal's structure and ground state.", "The gap in r²SCAN is typically 20 to 30% too narrow, by our tests."], "values": {"mean_charges_e": {"Rb": 0.85, "Sr": 1.59, "Te": 3.32, "O": -1.37}, "mean_basin_volumes_Å3": {"Rb": 26.5, "Sr": 17.6, "Te": 8.9, "O": 17.1}}, "structure": {"cell": {"a": 6.201, "b": 10.369, "c": 6.824, "beta": 106.58}, "sites": [["Rb", "4g", 0, 0.1692, 0], ["Sr", "4h", 0, 0.3373, 0.5], ["Te", "2c", 0, 0, 0.5], ["O", "4i", 0.2041, 0, 0.3275], ["O", "8j", 0.1854, 0.1363, 0.666]], "relaxed_in": "r²SCAN", "starting_structure": "a calculated one from the Alexandria database"}, "ground_state": {"method": "r²SCAN", "program": "our DFT code", "energy_above_hull_meV_per_atom": 43, "magnetic_order": "none"}, "notes_on_the_results": {"notes": ["The basins leave out 5% of the cell, where the density is under 0.001 electrons per bohr³."]}, "run_times": {"this_property": ["Our DFT code, r²SCAN single point with Bader charges (11 atoms, 180 k-points): 27 s on 4 vCPUs (Intel Xeon)."]}}